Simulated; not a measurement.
{"formula": "Sr5In", "space_group": "C2/m", "property": "electric field gradients and quadrupole couplings", "method": {"name": "r²SCAN", "program": "dft", "known_error": "These runs use the DFT code's usual PAW data, as the ground state did."}, "notes": ["The gradients are for atoms at rest. Vzz is the tensor's principal value of largest size. A coupling is the size of eQVzz/h, for the isotope's tabulated quadrupole moment Q (Stone, IAEA, INDC(NDS)-0833, 2021). A site's number counts its element's sites in the structure's order.", "Spin–orbit coupling is left out, which can move the gradients at and beside In. In our tests it moved some heavy elements' by next to nothing, and Bi's in Bi₂Se₃ by over half.", "The gradients are those of the magnetic state, whose order, uneven filling of the orbitals or slight distortion can give a site a gradient or an asymmetry that the structure's symmetry forbids. Where it makes a site's atoms differ, the largest is given. An NQR line leaves out the hyperfine field of that order, which would split it."], "caution": "Some of these results are doubtful; see the notes after them.", "values": {"sites": {"Sr1": {"Vzz_1e21_V_per_m2": 1.71, "asymmetry": 0.33, "isotope": "87Sr", "quadrupole_coupling_size_MHz": 12.6, "highest_NQR_line_MHz": 2.08}, "Sr2": {"Vzz_1e21_V_per_m2": -1.34, "asymmetry": 0.84, "isotope": "87Sr", "quadrupole_coupling_size_MHz": 9.88, "highest_NQR_line_MHz": 1.55}, "Sr3": {"Vzz_1e21_V_per_m2": 4.67, "asymmetry": 0.04, "isotope": "87Sr", "quadrupole_coupling_size_MHz": 34.5, "highest_NQR_line_MHz": 5.74}, "In": {"Vzz_1e21_V_per_m2": 4.73, "asymmetry": 0.63, "Vzz_axis": "along b", "isotope": "115In", "quadrupole_coupling_size_MHz": 88.2, "highest_NQR_line_MHz": 14.2}}}, "structure": {"cell": {"a": 14.528, "b": 4.253, "c": 10.267, "beta": 113.23}, "sites": [["Sr", "2a", 0, 0, 0], ["Sr", "4i", 0.3341, 0, 0.2201], ["Sr", "4i", 0.3684, 0, 0.6295], ["In", "2c", 0, 0, 0.5]], "relaxed_in": "r²SCAN", "starting_structure": "a calculated one from the Alexandria database"}, "ground_state": {"method": "r²SCAN", "program": "dft", "energy_above_hull_meV_per_atom": null, "magnetic_order": "antiferromagnetic"}, "notes_on_the_results": {"notes": ["At In, a coarser mesh of k-points changes the gradient by 23%.", "At Sr1, Sr2 and Sr3, a coarser mesh of k-points may change the gradient by up to a quarter, or by 0.04 × 10²¹ V/m² where it is small.", "Where the asymmetry is near 1, Vzz's sign and axis say little.", "The remaining notes are on the crystal's structure and ground state.", "Only some starts reach its moments, and DFT often gives such a metal moments that the real one lacks, so this one's may not be real.", "We don't give the energy above the hull, which is in doubt."]}, "run_times": {"this_property": ["r²SCAN single point with electric field gradients, 3 runs (12 atoms, 400 k-points, spin-polarised): 1.9 to 4.3 min each on 16 vCPUs (Intel Xeon), summing to 8.2 min.", "r²SCAN search for the lowest filling of the orbitals with electric field gradients (12 atoms, 400 k-points, spin-polarised): 13 min on 16 vCPUs (Intel Xeon).", "r²SCAN single point with electric field gradients on a coarser k-mesh as a check (12 atoms, 192 k-points, spin-polarised): 96 s on 16 vCPUs (Intel Xeon).", "Together these used 6.0 vCPU-hours."]}}